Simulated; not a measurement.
{"material": "amorphous Si₆₇Al₂₄Ba₉ oxynitride with 48% N", "family": "silicate glasses and oxynitrides", "design": {"base": "Si", "second": "Al", "second_percent": 24, "third": "Ba", "third_percent": 9, "fourth": null, "fourth_percent": 0, "nitrogen": 48}, "nominal_atomic_percent": {"Al": 9.82, "Ba": 3.68, "N": 28.36, "O": 30.72, "Si": 27.42}, "method": "One cell of this glass, which learned potentials quenched from the melt and DFT then relaxed. One cell's values scatter about the glass's. Springs kept the hot anions from pairing. So fast a quench leaves more disorder than a real glass has, and the composition may really crystallise or unmix. VASP then calculated the cells in r²SCAN+rVV10 at one k-point, without spin. A cell counts as relaxed if no force is over 0.15 eV/Å. A learned potential proposes how the ions follow a strain or a field, and directions in which it slides are pinned. That can leave one cell's modulus a fifth too high. The moduli are Voigt's averages, an upper bound. Neighbours are counted within 1.32 times the cation's usual distance to its three nearest anions, and their means are over the cations. The mean bond length averages each kind of bond's median. The formation energy is from the elements' crystals and molecules, whose runs had their own cutoff and k-meshes, with no correction. The electrons' responses are plain r²SCAN's. The spectrum is of independent electrons on a finer mesh, with the empty bands raised by HSE06's shift. Tauc's line is fitted where α is 30,000 to 200,000 per cm, and no gap is given where it ends well below the cells' lowest transitions. The index is at 633 nm, from ε∞ in a finite field, with that spectrum's dispersion.", "check_against_measurements": {"summary": "Against measurements on dense films and bulk glasses of oxides and oxynitrides, this method's mean error, and its root-mean-square error in a change, were: density 1% low and 5% (45 cases); Young's modulus 18% low and 21% (29 cases); index 1% high and 3% (34 cases); dielectric constant κ 3% low and 37% (76 cases); Tauc gap 13% low and 23% (31 cases, and 1 with no value). Over amorphous materials of all sorts, they were 1% high and 2% for 50 bond lengths, and 1% high and 13% for 53 coordination numbers. No formation energy or thermal conductivity was compared.", "properties": {"density": {"bar": "met", "least_change_taken_as_resolved": "12%"}, "Young's modulus": {"bar": "missed, with an error in a change of 21% (23% among films), against a bar of 11% and 64% for predicting no change", "least_change_taken_as_resolved": "26%"}, "refractive index": {"bar": "missed, with an error in a change of 4.1% among films, against a bar of 3.5% and 19% for predicting no change", "least_change_taken_as_resolved": "7%"}, "dielectric constant κ": {"bar": "missed, with an error in a change of 37% (45% among films), against a bar of 15% and 90% for predicting no change", "least_change_taken_as_resolved": "45%"}, "Tauc gap": {"bar": "missed, with an error in a change of 23%, against a bar of 9% and 39% for predicting no change", "least_change_taken_as_resolved": "26%"}, "mean bond length": {"bar": "missed, with an error in a change of 2.7% among films, against a bar of 2% and 22% for predicting no change", "least_change_taken_as_resolved": "4%"}, "mean coordination number": {"bar": "missed, with an error in a change of 13% (15% among films), against a bar of 10% and 69% for predicting no change", "least_change_taken_as_resolved": "17%"}}}, "atoms_in_the_cell": {"Al": 10, "Ba": 3, "N": 28, "O": 30, "Si": 27}, "density_g_per_cm3": 3.196, "youngs_modulus_gpa": 130.115, "mean_coordination": 4.375, "mean_bond_length_angstrom": 1.902, "formation_energy_ev_per_atom": -2.058, "bulk_modulus_gpa": 93.166, "shear_modulus_gpa": 51.338, "failures": [], "structure_from_the_learned_potential": {"cubic_cell_side_angstrom": 10.658, "positions_angstrom": {"Al": [[2.673, 0.645, 2.463], [3.728, 3.253, 10.626], [6.759, 1.178, 7.026], [2.379, 6.788, 7.239], [8.399, 3.096, 6.16], [8.683, 2.014, 9.208], [9.101, 10.395, 5.739], [9.263, 8.887, 2.463], [6.346, 4.318, 0.542], [6.605, 5.896, 6.388]], "Ba": [[9.588, 5.5, 1.348], [4.239, 7.524, 0.811], [9.808, 6.292, 5.233]], "N": [[8.623, 0.069, 9.377], [9.931, 9.291, 7.089], [3.554, 10.458, 9.347], [7.34, 10.305, 6.223], [2.082, 8.903, 0.262], [9.332, 1.532, 5.547], [1.658, 1.034, 0.766], [4.958, 9.988, 5.04], [2.759, 2.439, 8.951], [5.002, 3.988, 3.946], [4.879, 1.828, 0.287], [4.319, 10.412, 2.105], [10.493, 2.426, 9.705], [4.664, 4.642, 1.257], [7.414, 2.594, 10.46], [5.478, 1.104, 8.399], [5.195, 3.869, 9.44], [6.525, 7.562, 5.484], [7.706, 2.54, 7.73], [5.114, 4.84, 6.788], [7.427, 3.647, 2.18], [10.438, 8.529, 9.42], [3.048, 5.723, 8.583], [0.929, 6.4, 10.498], [1.005, 0.204, 8.613], [3.251, 0.565, 6.826], [6.046, 9.95, 10.478], [7.141, 4.23, 5.233]], "O": [[2.651, 3.478, 2.715], [3.309, 1.232, 4.066], [3.555, 8.333, 3.515], [9.849, 9.595, 4.119], [7.611, 8.074, 9.58], [7.356, 5.633, 10.495], [3.049, 6.69, 5.675], [0.323, 3.226, 1.763], [3.139, 5.958, 3.138], [5.488, 6.5, 8.932], [7.724, 6.121, 7.736], [5.436, 9.113, 7.704], [8.292, 9.428, 1.167], [1.21, 7.854, 4.299], [6.605, 5.968, 3.193], [10.475, 8.029, 1.567], [8.424, 7.62, 3.354], [0.586, 6.61, 7.342], [1.46, 10.194, 2.996], [0.932, 2.619, 4.354], [0.917, 2.325, 7.033], [9.926, 3.961, 5.992], [5.298, 2.028, 5.847], [6.024, 8.538, 2.948], [6.816, 0.919, 1.948], [9.335, 1.512, 1.327], [2.231, 4.148, 0.093], [0.486, 5.109, 3.474], [1.25, 10.221, 5.619], [1.943, 8.591, 7.54]], "Si": [[7.807, 2.119, 1.443], [1.89, 10.227, 7.113], [6.648, 4.354, 3.51], [1.089, 3.682, 3.136], [4.115, 0.806, 5.351], [2.113, 10.417, 10.283], [2.004, 5.413, 9.872], [2.716, 7.131, 4.179], [7.739, 9.544, 10.34], [3.695, 1.218, 8.348], [5.419, 3.707, 5.572], [9.983, 10.031, 8.692], [1.124, 2.055, 8.62], [5.922, 2.333, 9.624], [4.736, 9.443, 3.436], [0.853, 9.479, 4.234], [4.684, 5.113, 8.41], [6.881, 7.449, 3.794], [0.685, 8.027, 0.17], [0.026, 2.521, 5.685], [6.111, 9.178, 6.137], [0.186, 1.977, 0.709], [0.225, 8.095, 7.844], [3.897, 4.521, 2.74], [5.179, 10.084, 9.012], [7.132, 6.58, 9.184], [5.473, 0.473, 1.089]]}}, "structure_relaxed_by_dft": {"cubic_cell_side_angstrom": 10.631, "positions_angstrom": {"Al": [[2.655, 0.648, 2.443], [3.766, 3.253, 10.588], [6.723, 1.174, 6.97], [2.37, 6.751, 7.222], [8.376, 3.115, 6.205], [8.68, 2.011, 9.189], [9.074, 10.357, 5.747], [9.236, 8.88, 2.468], [6.344, 4.286, 0.526], [6.568, 5.883, 6.377]], "Ba": [[9.535, 5.521, 1.371], [4.236, 7.506, 0.807], [9.763, 6.311, 5.246]], "N": [[8.613, 0.081, 9.354], [9.905, 9.236, 7.084], [3.541, 10.405, 9.304], [7.316, 10.269, 6.205], [2.078, 8.892, 0.273], [9.322, 1.528, 5.655], [1.664, 1.052, 0.761], [4.943, 9.96, 5.016], [2.782, 2.435, 8.923], [4.992, 3.975, 3.922], [4.901, 1.822, 0.244], [4.302, 10.395, 2.086], [10.483, 2.449, 9.67], [4.661, 4.613, 1.233], [7.422, 2.6, 10.438], [5.475, 1.075, 8.359], [5.208, 3.866, 9.4], [6.487, 7.531, 5.456], [7.626, 2.543, 7.749], [5.073, 4.827, 6.758], [7.429, 3.629, 2.18], [10.413, 8.5, 9.424], [3.035, 5.699, 8.576], [0.915, 6.372, 10.5], [0.999, 0.209, 8.586], [3.241, 0.554, 6.8], [6.034, 9.915, 10.451], [7.123, 4.206, 5.23]], "O": [[2.634, 3.474, 2.724], [3.285, 1.242, 4.044], [3.508, 8.333, 3.512], [9.804, 9.592, 4.119], [7.605, 8.059, 9.527], [7.336, 5.623, 10.466], [3.002, 6.639, 5.642], [0.305, 3.255, 1.757], [3.144, 5.958, 3.088], [5.476, 6.498, 8.885], [7.714, 6.078, 7.708], [5.411, 9.064, 7.674], [8.281, 9.395, 1.156], [1.175, 7.835, 4.269], [6.6, 5.941, 3.161], [10.466, 8.019, 1.603], [8.396, 7.612, 3.349], [0.579, 6.557, 7.355], [1.423, 10.199, 2.981], [0.886, 2.623, 4.338], [0.972, 2.372, 7.013], [9.895, 3.978, 6.009], [5.283, 2.014, 5.823], [5.981, 8.499, 2.915], [6.811, 0.91, 1.938], [9.335, 1.497, 1.325], [2.244, 4.107, 0.098], [0.491, 5.13, 3.491], [1.25, 10.172, 5.611], [1.944, 8.546, 7.53]], "Si": [[7.806, 2.11, 1.439], [1.889, 10.185, 7.106], [6.645, 4.331, 3.499], [1.074, 3.693, 3.133], [4.088, 0.797, 5.326], [2.115, 10.403, 10.261], [1.991, 5.386, 9.871], [2.68, 7.104, 4.144], [7.724, 9.522, 10.304], [3.7, 1.203, 8.318], [5.4, 3.697, 5.548], [9.961, 9.993, 8.676], [1.147, 2.063, 8.598], [5.958, 2.334, 9.538], [4.706, 9.423, 3.414], [0.837, 9.464, 4.218], [4.668, 5.1, 8.384], [6.847, 7.423, 3.772], [0.69, 8.004, 0.197], [0.03, 2.537, 5.701], [6.088, 9.141, 6.114], [0.199, 1.999, 0.703], [0.219, 8.044, 7.855], [3.892, 4.505, 2.712], [5.169, 10.04, 8.986], [7.118, 6.565, 9.151], [5.463, 0.476, 1.073]]}}, "run_times": ["melt and quench on the learned potential PET-MAD-S 1.6 (with VASP's single points, to correct its pressure), 6 runs (98 to 105 atoms): 6,285 to 7,640 s each on 4 vCPUs (AMD EPYC).", "r²SCAN+rVV10 relaxation in VASP, 6 runs (98 to 105 atoms): 227 to 2,276 s each on 16 vCPUs (AMD EPYC, Intel Xeon).", "r²SCAN response to a field in VASP, 3 runs (100 to 105 atoms): 607 to 955 s each on 16 vCPUs (Intel Xeon).", "r²SCAN+rVV10 force constants in VASP, 3 runs (100 to 105 atoms): 433 to 787 s each on 16 vCPUs (AMD EPYC, Intel Xeon).", "r²SCAN+rVV10 elastic constants in VASP, 5 runs (98 to 105 atoms): 565 to 1,068 s each on 16 vCPUs (AMD EPYC, Intel Xeon).", "HSE06 levels in VASP, 3 runs (100 to 105 atoms): 139 to 230 s each on 16 vCPUs (AMD EPYC, Intel Xeon).", "r²SCAN optical spectrum in VASP, 3 runs (100 to 105 atoms): 478 to 577 s each on 16 vCPUs (AMD EPYC).", "r²SCAN response to a field in VASP (again, by damped steps, as the Born charges had missed their sum rule) (105 atoms): 2,264 s on 16 vCPUs (AMD EPYC)."]}